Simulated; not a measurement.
{"formula": "Hf2VGa2", "space_group": "P4/mbm", "property": "orbital make-up of the electronic states", "method": {"name": "r²SCAN, with Löwdin's projections of the states", "program": "our DFT code", "known_error": "In our tests on 61 crystals, our DFT code and VASP agreed within 0.05 eV on a centre and 1 point on a share nine times in ten, but another choice of orbitals often changes a share by 10 to 60% of itself, and typically moves a centre by 0.1 eV, or by 0.3 for an early metal's d and 0.7 for a metal's p."}, "notes": ["Our DFT code projects the states on free atoms' orbitals, made orthogonal by Löwdin's method, and our own script averages over energy, so counts and shares are approximate.", "A shell's centre is the mean energy of the middle 80% of its filled states, over all its element's atoms, and its marks are the means around their 10% and 90% points. Its count includes its share of the bonds, so a formally empty shell has one too.", "Energies are from the Fermi level, and states are counted down to −17 eV. A shell may have gaps between its marks, so its centre is a mean and needn't be a level. Weight in a distant band can pull a mark far out, and the centre too.", "Densities of states are of both spins, and are converged to about 5%, except beside narrow peaks and in dips. Those at the Fermi level are averaged over about 0.1 eV, so beside a steep edge they take in its tail.", "The rest of the states lies in shells that aren't named, such as most elements' outer s, or in no orbital, as between the atoms. Most metals' empty p shells aren't projected on, so their neighbours' counts and shares take in part of that weight.", "These states are calculated without spin–orbit coupling, which would split Hf 5d.", "The remaining notes are on the crystal's structure and ground state.", "r²SCAN can give a metal moments that are too large, or that the real one lacks, and can choose the wrong order."], "values": {"filled_shells": {"Hf 5d": {"electrons_per_atom": 3.1, "centre_eV": -2.16, "lower_mark_eV": -6.0, "upper_mark_eV": -0.7}, "V 3d": {"electrons_per_atom": 3.7, "centre_eV": -1.61, "lower_mark_eV": -3.2, "upper_mark_eV": -0.7}, "Ga 4s": {"electrons_per_atom": 1.0, "centre_eV": -7.14, "lower_mark_eV": -9.3, "upper_mark_eV": -3.8}, "Ga 4p": {"electrons_per_atom": 2.5, "centre_eV": -2.8, "lower_mark_eV": -6.5, "upper_mark_eV": -1.1}}, "states_at_the_fermi_level_per_eV_per_atom": 0.31, "mean_states_per_eV_per_atom_in_ranges_from_the_fermi_level": {"−1.5 to 0 eV": 0.72, "−0.3 to 0 eV": 0.29, "0 to 0.3 eV": 0.39, "0 to 1.5 eV": 0.7}, "shares_at_the_fermi_level_percent": {"Hf 5d": 51, "V 3d": 30, "Ga 4p": 15, "Ga 4s": 1, "the rest": 4}, "states_at_the_fermi_level_per_eV_per_atom_of_its_element": {"Hf 5d": 0.4, "V 3d": 0.46, "Ga 4s": 0.004, "Ga 4p": 0.11}}, "structure": {"cell": {"a": 6.893, "c": 3.754}, "sites": [["Hf", "4g", 0.1754, 0.6754, 0], ["V", "2b", 0, 0, 0.5], ["Ga", "4h", 0.3729, 0.8729, 0.5]], "relaxed_in": "r²SCAN", "starting_structure": "a calculated one from the Alexandria database"}, "ground_state": {"method": "r²SCAN", "program": "our DFT code", "energy_above_hull_meV_per_atom": 12, "magnetic_order": "antiferromagnetic"}, "notes_on_the_results": {"notes": ["Within 1.5 eV of the Fermi level the density of states, per eV and atom and averaged over about 0.1 eV, is highest (1.43) at the lower end of that range. Within 1.5 eV of the Fermi level it is lowest (0.28) at −0.25 eV."]}, "run_times": {"this_property": ["Our DFT code, r²SCAN single point with density of states (20 atoms, 5×5×5 k-mesh, 900-point k-mesh for the density of states, spin-polarised): 45 s on 16 vCPUs (AMD EPYC)."]}}